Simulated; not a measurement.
{"formula": "La3SiN4F", "space_group": "Pnma", "property": "Seebeck coefficient against doping and temperature", "of": {"carriers": "electrons"}, "method": {"name": "Boltzmann equation at a constant relaxation time, on r²SCAN's bands with spin–orbit coupling", "program": "The DFT code and BoltzTraP2 26.3.1", "known_error": "In our only tests with gaps over 1 eV in r²SCAN, on three oxides and TiCoSb, whose gaps reach 2.2 eV, it fell short of all 14 measured coefficients, typically by a third. Our checks add no k-points between the lines that a note describes, so a value can occasionally be off by several times what they show, above all where many bands cross near an edge, as in a supercell."}, "notes": ["Each mass is that of one parabolic band with as many electrons and the same conductivity or Seebeck coefficient.", "The values without an axis are for grains of all orientations side by side.", "While one sign of carrier conducts, the coefficient depends on how the relaxation time changes with energy, and not on its length. The second set of values has scattering in proportion to the density of states, which in doped crystals missed measurements by more, nearly always falling short, and sometimes had the wrong sign.", "The highest power factor is sought among the dopings of 10¹⁷ to 10²¹ per cm³ that give the coefficient the carriers' own sign, and leave the Fermi level within 0.5 eV of the gap.", "Doping only moves the Fermi level in the static crystal's bands, which is crude at 10²¹ per cm³. Phonon drag and polarons are left out, and whether the crystal can be so doped or so heated isn't calculated.", "The remaining notes are on the crystal's structure and ground state.", "The gap in r²SCAN is typically 20 to 30% too narrow, by our tests."], "structure": {"cell": {"a": 9.936, "b": 7.739, "c": 6.9}, "sites": [["La", "4c", 0.0335, 0.25, 0.0861], ["La", "8d", 0.1624, 0.0253, 0.5995], ["Si", "4c", 0.3935, 0.25, 0.809], ["N", "4c", 0.2232, 0.25, 0.8731], ["N", "4c", 0.4925, 0.25, 0.0199], ["N", "8d", 0.0777, 0.5568, 0.1906], ["F", "4c", 0.2736, 0.25, 0.3378]], "relaxed_in": "r²SCAN", "starting_structure": "a calculated one from the Materials Project"}, "values": {"net_doping_per_cm3": [1e+18, 1e+19, 1e+20, 1e+21], "seebeck_coefficient_microvolt_per_K": {"300 K": [-550, -353, -169, -52], "600 K": [-647, -449, -256, -98], "900 K": [-706, -507, -312, -136]}, "seebeck_coefficient_with_scattering_by_density_of_states_microvolt_per_K": {"300 K": [-501, -304, -124, -14], "600 K": [-586, -389, -196, -34], "900 K": [-638, -440, -244, -64]}, "seebeck_coefficient_by_axis_microvolt_per_K": {"a": {"300 K": [-546, -349, -164, null], "600 K": [-635, -438, -244, null], "900 K": [-693, -495, -299, -126]}, "b": {"300 K": [-560, -363, -178, -66], "600 K": [-664, -466, -273, -110], "900 K": [-721, -523, -327, -146]}, "c": {"300 K": [-547, -350, -166, -47], "600 K": [-642, -444, -252, -94], "900 K": [-701, -503, -308, -134]}}, "conductivity_over_relaxation_time_1e18_per_ohm_m_s": {"300 K": [0.018, 0.18, 1.7, 15], "600 K": [0.016, 0.16, 1.5, 13], "900 K": [0.013, 0.13, 1.3, 10]}, "conductivity_over_relaxation_time_by_axis_1e18_per_ohm_m_s": {"a": {"300 K": [0.016, 0.16, 1.6, 11], "600 K": [0.014, 0.14, 1.3, 9.7], "900 K": [0.011, 0.11, 1.0, 7.9]}, "b": {"300 K": [0.015, 0.15, 1.5, 16], "600 K": [0.015, 0.15, 1.5, 14], "900 K": [0.013, 0.13, 1.3, 11]}, "c": {"300 K": [0.022, 0.22, 2.1, 16], "600 K": [0.019, 0.19, 1.8, 14], "900 K": [0.015, 0.15, 1.5, 12]}}, "fermi_level_above_the_conduction_band_bottom_eV": {"300 K": [-0.1, -0.04, 0.04, 0.2], "600 K": [-0.26, -0.14, -0.01, 0.18], "900 K": [-0.45, -0.27, -0.09, 0.13]}, "conductivity_mass_in_electron_masses": {"300 K": [1.6, 1.6, 1.6, 1.9], "600 K": [1.8, 1.8, 1.8, 2.2], "900 K": [2.2, 2.2, 2.2, 2.7]}, "seebeck_mass_in_electron_masses": {"300 K": [1.6, 1.6, 1.6, 1.7], "600 K": [1.6, 1.6, 1.7, 1.8], "900 K": [1.7, 1.7, 1.7, 1.8]}, "highest_power_factor_over_relaxation_time_1e10_W_per_m_K2_s": {"300 K": 5.1, "600 K": 14, "900 K": 20}, "doping_at_that_power_factor_per_cm3": {"300 K": 2e+20, "600 K": 5e+20, "900 K": 7e+20}, "seebeck_coefficient_at_that_power_factor_microvolt_per_K": {"300 K": -128, "600 K": -144, "900 K": -165}, "gap_of_these_bands_eV": 2.37}, "ground_state": {"method": "r²SCAN", "program": "dft", "energy_above_hull_meV_per_atom": 0, "magnetic_order": "none"}, "notes_on_the_results": {"notes": ["The bands have a gap of 2.37 eV, against a gap of 2.37 eV without spin–orbit coupling. r²SCAN puts empty f bands too low and filled ones too high, so these results would be unreliable if the narrow f bands of La lay near a band edge, which this calculation doesn't tell.", "Within 0.3 eV of their bottom, the conduction bands have minima at Γ (one valley).", "The sums count the calculated bands' states within 1.2 eV of the band edges, with BoltzTraP2's limit on the Fermi function's argument (fd._FD_XMAX) set to 60. For the second set, our script finds the mean squared velocity at each energy in bins of 0.005 meV, on up to eight randomly shifted k-meshes.", "BoltzTraP2 interpolated the bands from 300 k-points that symmetry leaves distinct, and misses further points near the edges by about 2 meV. The crystal's lattice planes lie up to 9.9 Å apart, so each k-point near a band edge was put on a line of 12 across the zone, at right angles to those planes. As a check, the sums were repeated with lines of half as many, and with a Fourier series that is smoother from one line to the next, each time with other random shifts. That changes the given tables of Seebeck coefficients and conductivities by 5% or less, with a coefficient's size taken as at least 86 μV/K and at most 500. Any that it changes by over 5%, or doesn't give, is null, as is an axis's coefficient wherever its conductivity is. So is any mass or power factor that rests on one, or itself changes by over 10%, or whose best doping isn't settled."]}, "run_times": {"this_property": ["r²SCAN+SOC single point with band energies, 3 runs (36 atoms, 24 k-points): from 49 s (bands at 20 k-points) to 3.0 min (bands at 94 k-points) on 16 vCPUs (AMD EPYC), summing to 5.4 min.", "r²SCAN+SOC single point with band energies, 2 runs (36 atoms, 24 k-points): 3.0 min (bands at 90 k-points) and 3.1 min (bands at 91 k-points) on 16 vCPUs (Intel Xeon).", "BoltzTraP2, band interpolation and Boltzmann transport, 3 runs (36 atoms, 34 bands): from 21 s (198 irreducible k-points) to 22 s (300 irreducible k-points) on 4 vCPUs (AMD EPYC), summing to 64 s.", "BoltzTraP2, band interpolation and search for valleys (36 atoms, 34 bands, 125 irreducible k-points): 3 s on 4 vCPUs (Intel Xeon).", "Together these used 3.1 vCPU-hours."]}}